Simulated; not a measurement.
{"formula": "MnInAlS4", "space_group": "I-4", "property": "magnetic ground state among collinear orders", "method": {"name": "r²SCAN", "program": "dft", "known_error": "On insulators without a U in our tests, it told rightly whether a magnet has a net moment or is an antiferromagnet in 124 of 135, missed measured ordered moments by 0.4 μB on average, and gave an order to 9 of 22 that really have none. Its competing phases and elements may have used one too. Put on one zero, their energies agreed within 0.13 meV per atom in nine of ten, but about one magnetic run in fifty ended in another state."}, "notes": ["The moments are spins alone, and a site's is that within a sphere whose radius is about 0.4 of its atom's shortest bond."], "caution": "Some of these results are doubtful; see the notes after them.", "values": {"magnetic_order": "antiferromagnetic", "kind_of_order_is_decided_in_this_method": true, "net_moment_μB_per_formula_unit": 0.0, "site_moments_μB": {"Mn": [4.22, -4.22]}, "list_of_orders": [{"order": "the ground state's order (spins opposed in half of the Mn–Mn pairs at 5.44 Å and half at 6.70 Å)", "energy_meV_per_magnetic_atom": -5.3}, {"order": "spins opposed in all of the Mn–Mn pairs at 5.44 Å and half at 6.70 Å", "energy_meV_per_magnetic_atom": -3.2}, {"order": "spins opposed in none of the Mn–Mn pairs at 5.44 Å and all at 6.70 Å", "energy_meV_per_magnetic_atom": -0.8}, {"order": "parallel spins", "energy_meV_per_magnetic_atom": 0}]}, "structure": {"cell": {"a": 5.441, "c": 10.973}, "sites": [["Mn", "2a", 0, 0, 0], ["In", "2c", 0, 0.5, 0.25], ["Al", "2b", 0, 0, 0.5], ["S", "8g", 0.223, 0.2518, 0.6218]], "relaxed_in": "r²SCAN", "starting_structure": "a calculated one, made by putting other elements into a structure from the Materials Project or the Crystallography Open Database and relaxing it with the learned potential PET-OMat"}, "ground_state": {"method": "r²SCAN", "program": "dft", "energy_above_hull_meV_per_atom": 24}, "notes_on_the_results": {"notes": ["By their coarse meshes of k-points, the list's energies can be several meV off.", "Spins are opposed in half of the Mn–Mn pairs at 5.44 Å and in half at 6.70 Å. The spins form alternating (101) layers, 4.9 Å apart.", "This is the lowest state found from four collinear starts. The list's distances and energies, per Mn, are from rougher runs with fewer k-points, on the structure relaxed from parallel spins. With the full k-points, and relaxed only where that promised a gain, this state lies 5.3 meV per Mn below parallel spins. Relaxing this order promised next to no gain, so its structure is the one to which the parallel start relaxed.", "Without a U, the gap in r²SCAN of a compound with moments on an open d shell can be several times too narrow."]}}